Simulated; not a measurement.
{"formula": "Li2C6H4O8S2·2H2O", "space_group": "P-1", "property": "point defect", "of": {"defect": "Cl on O's site", "site": ["O", "2i", 0.11, 0.8623, 0.6471]}, "method": {"name": "r²SCAN+rVV10 supercell at one k-point, searched from several starting structures in PBEsol, corrected for its size, and set against HSE06's band edges", "program": "VASP 6.6.1, with our DFT code for the band edges and the permittivity, and pydefect 0.10.1 for the correction"}, "notes": ["The remaining notes are on the crystal's structure and ground state.", "The gap in r²SCAN+rVV10 is typically 20 to 30% too narrow, by our tests."], "caution": "Some of these results are doubtful; see the notes after them.", "values": {"host_band_gap_eV": 4.18, "stable_charges": [1, 0, -1], "transition_levels": [{"charges": "+1/0", "above_valence_band_eV": 2.08, "below_conduction_band_eV": 2.1}, {"charges": "0/-1", "above_valence_band_eV": 2.87, "below_conduction_band_eV": 1.31}], "formation_energy_with_fermi_level_at_valence_band_top_eV": {"+1": 0.32, "0": 2.4, "-1": 5.27}, "formation_energy_with_fermi_level_in_mid_gap_eV": 2.4, "growth_for_these_energies": {"chemical_potentials_from_elements_at_0_K_eV": {"Cl": -1.3, "O": -2.08}, "in_equilibrium_with": ["the phases into which the crystal would decompose, in its place", "elemental C", "elemental S", "solid CO₂ from the Materials Project", "solid H₂O from the Materials Project", "solid Li₂SO₄·H₂O from the Materials Project", "solid LiCl·2H₂O (structure by analogy)"]}, "unpaired_electrons": {"+1": 0, "0": 1, "-1": 0}}, "structure": {"cell": {"a": 4.686, "b": 7.057, "c": 8.341, "alpha": 92.62, "beta": 95.51, "gamma": 101.29}, "sites": [["Li", "2i", 0.1804, 0.3529, 0.4726], ["H", "2i", 0.0032, 0.0753, 0.2818], ["H", "2i", 0.2344, 0.9757, 0.6078], ["H", "2i", 0.3348, 0.8078, 0.9541], ["H", "2i", 0.3718, 0.7324, 0.6853], ["C", "2i", 0.4065, 0.6729, 0.9729], ["C", "2i", 0.4048, 0.5984, 0.1241], ["C", "2i", 0.5022, 0.5744, 0.8471], ["O", "2i", 0.11, 0.8623, 0.6471], ["O", "2i", 0.0796, 0.5903, 0.3586], ["O", "2i", 0.1892, 0.8893, 0.2162], ["O", "2i", 0.4387, 0.2068, 0.5987], ["O", "2i", 0.5074, 0.641, 0.6972], ["S", "2i", 0.298, 0.7291, 0.2853]], "relaxed_in": "r²SCAN+rVV10", "starting_structure": "a measured one from the Crystallography Open Database"}, "ground_state": {"method": "r²SCAN+rVV10", "program": "our DFT code", "energy_above_hull_meV_per_atom": 126, "magnetic_order": "none"}, "notes_on_the_results": {"notes": ["Charges from +1 to −1 were calculated, in a supercell of 112 atoms whose images lie 10.6 Å apart. There, at one mean-value k-point, away from Γ, VASP relaxed 14 defect structures with PBEsol, and then, with r²SCAN+rVV10, the best at each charge that the defect held. A relaxation stops, often at its first step in the second functional, once it is predicted to gain under 4 meV more in the first or 8 meV in the second, and that gain is counted. One that runs out of steps may have up to 50 meV left. The size correction (after Kumagai and Oba) uses a static permittivity of 4.0 to 4.9 by axis. Of three sites it is on the one that is lowest at a charge of +1, by 0.56 and 0.80 eV in PBEsol. Its other charges were started only there, and on another site its levels may differ. Of the five sites that O has, only three were calculated.", "Aligned by the mean electrostatic potential, HSE06's valence-band top lies 0.47 eV below r²SCAN+rVV10's, and its conduction-band bottom 0.36 eV above r²SCAN+rVV10's, whose gap is 3.36 eV with the supercell's settings. Unless it is said below, a deep level stays put while those edges move, so its depth changes by that edge's shift.", "At a charge of +1, it has 3 H at 1.74 to 2.00 Å, where O had 3 H at 0.98 to 1.68 Å, and 2 H atoms have moved 0.7 to 1.0 Å away from the defect's site. At a charge of 0, with one unpaired electron and 66% of the atoms' spin on three C, it has 2 H at 1.62 to 1.85 Å, where O had 3 H at 0.98 to 1.68 Å (of which 1 H is now 3.45 Å away), and lies 0.3 Å off the site, and one H atom has moved 3.2 Å away from the defect's site. At a charge of −1, it has 2 H at 1.81 Å, where O had 3 H at 0.98 to 1.68 Å (of which 1 H is now 3.36 Å away), and lies 0.4 Å off the site, and one H atom has moved 3.1 Å away from the defect's site.", "By these energies the crystal can't form from H₂ and O₂ at 1000 K and 1 bar (−0.71 eV for H and −1.10 eV for O), so, of the growths that its competing phases allow, the one that needs the least of those gases is taken, whether or not it is the best. These energies put the crystal 126 meV per atom above its competing phases of other formulas, so it is taken as level with them, which narrows the chemical potentials' range or fixes them.", "At a charge of +1 the defect can capture an electron from the conduction-band bottom, which frees 2.10 eV. Its luminescence isn't settled, since with the atoms held the charge of 0 didn't stay on the defect, so these numbers are only for information. The atoms then rearrange, by 3.8 amu^½ Å in mass-weighted distance, and give 1.53 eV to phonons, so the emission peaks at 0.57 eV. Of that relaxation, 0.21 eV is the correction for the cell's size, mostly for the ions' polarisation beyond it. The motion and its forces are only those within the cell. An atom moves by 1.5 Å or more, so that distance is too long if a like site lies nearer. By the forces that set off that motion, the phonons' mean energy is 51 meV, and so the Huang–Rhys factor is 30. That makes the band 0.66 eV wide at half its height in the cold, and 0.76 eV at 300 K. The two states' parabolas cross 0.05 eV up, which is the classical barrier to capture without light. Any error in HSE06's gap passes into these energies.", "No growth is in equilibrium with so unstable a crystal. Its own atoms' chemical potentials are on average 0.13 eV higher than those that are used, and one element's may be many times that, which would shift the formation energies, but not the levels.", "Only the nearest neighbours are listed, so longer bonds may be left out. HSE06 often makes so wide a gap too narrow, by a few tenths of an eV or, in the widest, by over 2 eV, so levels may lie further from one edge or both than is given, and one just inside the true gap may be missed. The edges' error also passes into the formation energies of charged states, and of those with a shallow or localised carrier."], "on_the_method": {"known_error": "Twenty donors' levels were 0.15 eV from measured ones on average, but the seven deeper than 0.1 eV were 0.4 off and the worst 1.4; formation energies were 0.5 eV off for Schottky and Frenkel pairs, nearly all in halides, and a like calculation of neutral oxygen vacancies was 0.8 eV off."}}, "run_times": {"this_property": ["Our DFT code, r²SCAN single point, 2 runs (28 atoms): 6 s (40 k-points) and 15 s (160 k-points) on 16 vCPUs (AMD EPYC).", "Our DFT code, r²SCAN single point with band energies, 2 runs (28 atoms, 40 k-points): 10 s (bands at 23 k-points) and 15 s (bands at 141 k-points) on 16 vCPUs (AMD EPYC).", "Our DFT code, HSE06 single point with band energies (28 atoms, 24 k-points, bands at 2 k-points): 47 s on 16 vCPUs (AMD EPYC).", "Our DFT code, r²SCAN single point with band energies (28 atoms, 72 k-points, bands at 4 k-points): 14 s on 16 vCPUs (Intel Xeon).", "Our DFT code, r²SCAN DFPT Γ-point phonons, permittivity and Born charges with their ground state (28 atoms, 40 k-points, further k-points of its own for the field's response): 99 s on 16 vCPUs (Intel Xeon).", "pydefect, finite-size charge corrections, 16 runs: 2 to 3 s each on 4 vCPUs, summing to 35 s.", "Its runs, timed or not, include those on the perfect crystal, and any on an element, but not those behind its hull of competing phases."]}}